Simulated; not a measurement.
{"formula": "Dy2Rh3Si5", "space_group": "C2/c", "property": "electric field gradients and quadrupole couplings", "method": {"name": "r²SCAN", "program": "our DFT code", "known_error": "In our tests on 74 crystals, 83 quadrupole couplings of various elements lay typically 10% from the measured ones, and within 25% four times in five, though small ones can be far off."}, "notes": ["The gradients are for atoms at rest. Vzz is the tensor's principal value of largest size. A site's number counts its element's sites in the structure's order.", "In our tests on five metals of lanthanides with 4f in the core, each relaxed in both codes, our DFT code's and VASP's gradients at atoms other than the lanthanide and Pt differed by up to a quarter, and small ones and their asymmetries by more.", "The remaining notes are on the crystal's structure and ground state.", "Dy is calculated as trivalent, with its 4f electrons held in the core, so their moment and levels are left out. Its PAW file is pslibrary's, regenerated with an added f projector that was set by agreement with VASP."], "caution": "Some of these results are doubtful; see the notes after them.", "structure": {"cell": {"a": 11.056, "b": 11.754, "c": 5.654, "beta": 118.2}, "sites": [["Dy", "8f", 0.2325, 0.1341, 0.2382], ["Rh", "4e", 0, 0.5021, 0.25], ["Rh", "8f", 0.1009, 0.1396, 0.6264], ["Si", "4e", 0, 0.0116, 0.25], ["Si", "4e", 0, 0.2759, 0.25], ["Si", "4e", 0, 0.7109, 0.25], ["Si", "8f", 0.1614, 0.3955, 0.1609]], "relaxed_in": "r²SCAN", "starting_structure": "a calculated one from the Materials Project"}, "values": {"sites": {"Dy": {"Vzz_1e21_V_per_m2": null}, "Rh1": {"Vzz_1e21_V_per_m2": -6.12, "asymmetry": 0.12, "Vzz_axis": "at 43° to its shortest bond (to Si)"}, "Rh2": {"Vzz_1e21_V_per_m2": 4.85, "asymmetry": 0.81, "Vzz_axis": "at 53° to its shortest bond (to Si)"}, "Si1": {"Vzz_1e21_V_per_m2": -2.82, "asymmetry": 0.67}, "Si2": {"Vzz_1e21_V_per_m2": -2.36, "asymmetry": 0.07}, "Si3": {"Vzz_1e21_V_per_m2": 4.78, "asymmetry": 0.37}, "Si4": {"Vzz_1e21_V_per_m2": -3.53, "asymmetry": 0.38}}}, "ground_state": {"method": "r²SCAN", "program": "our DFT code", "energy_above_hull_meV_per_atom": 0, "magnetic_order_without_4f_moments": "none"}, "notes_on_the_results": {"notes": ["In 10²¹ V/m², Vzz comes out as −3.69 (asymmetry 0.44) at Dy. That isn't given as a value, since the 4f electrons are frozen as a round shell, which leaves out their own gradient.", "By Löwdin's projections, Rh1's d orbitals hold 8.37 electrons, and dxy + dx²−y² − (dxz + dyz)/2 − dz² is −0.09, with z along the axis of Vzz; Rh2's d orbitals hold 8.40 electrons, and dxy + dx²−y² − (dxz + dyz)/2 − dz² is +0.02, with z along the axis of Vzz. These counts move charge from anions to cations, so they compare only between sites with like neighbours, and to about 0.03 electron. A positive imbalance makes Vzz more positive, but uneven p orbitals, which aren't counted, often outweigh it.", "At Si1, Si2, Si3 and Si4, a coarser mesh of k-points may change the gradient by up to a quarter, or by 0.04 × 10²¹ V/m² where it is small.", "Where the asymmetry is near 1, Vzz's sign and axis say little."]}, "run_times": {"this_property": ["Our DFT code, r²SCAN single point with electric field gradients, 2 runs (20 atoms): 20 s (288 k-points) and 39 s (660 k-points) on 16 vCPUs (AMD EPYC).", "Our DFT code, r²SCAN single point (20 atoms, 288 k-points): 31 s on 16 vCPUs (AMD EPYC).", "Together these used 24 vCPU-minutes."]}}